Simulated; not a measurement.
{"material": "amorphous Ge₁₆Sb₁₆Se₆₈", "nominal_atomic_percent": {"Ge": 16.0, "Sb": 16.0, "Se": 68.0}, "how_its_cells_were_made": "A learned potential (a NEP) cooled 6 melts of about 100 atoms (starting temperature 1200 K) at 0.7 K/ps, under 0.3 GPa, and another, PET-MAD, annealed them. VASP, in r²SCAN+rVV10 without spin, then relaxed each glass's atoms and volume at 0 K. The melts were cooled under a load, which was chosen to bring six trial glasses near their measured densities. So fast a quench leaves more disorder than a real glass has, and the composition may really crystallise or unmix.", "cell": "Number 6 of 6. One cell's values scatter about the glass's.", "atoms_in_the_cell": {"Ge": 16, "Sb": 16, "Se": 68}, "structure": {"method": "A learned potential's quench, last relaxed in r²SCAN+rVV10 by our DFT code.", "cubic_cell_side_angstrom": 14.592, "positions_angstrom": {"Ge": [[11.1, 7.76, 9.75], [3.14, 0.07, 6.25], [3.91, 7.95, 11.66], [12.65, 7.45, 0.78], [0.66, 6.09, 2.89], [7.22, 9.09, 3.37], [13.73, 9.45, 7.72], [1.97, 0.78, 14.44], [6.69, 4.9, 7.03], [10.17, 9.73, 2.62], [3.83, 5.07, 4.37], [0.12, 1.73, 11.3], [7.07, 12.82, 9.26], [11.01, 1.62, 6.7], [9.29, 0.27, 0.93], [1.77, 0.68, 9.0]], "Sb": [[7.74, 3.73, 10.01], [12.33, 12.68, 6.53], [5.15, 1.0, 13.62], [1.57, 11.11, 4.59], [11.8, 11.75, 10.56], [7.2, 3.19, 3.81], [9.25, 5.94, 1.08], [12.29, 13.98, 13.65], [13.64, 5.05, 10.32], [4.1, 10.59, 8.97], [12.04, 4.8, 6.14], [1.63, 7.32, 14.35], [6.08, 5.4, 13.44], [8.47, 13.62, 12.35], [11.95, 13.51, 2.86], [8.22, 11.22, 6.53]], "Se": [[7.26, 14.56, 2.17], [2.4, 3.19, 4.68], [9.18, 9.01, 10.36], [5.69, 8.09, 1.86], [0.75, 8.0, 6.69], [11.59, 9.34, 6.56], [6.46, 2.72, 7.96], [3.05, 10.01, 12.55], [14.04, 12.88, 1.15], [1.16, 14.31, 1.84], [3.41, 12.93, 4.63], [9.01, 0.72, 5.7], [0.32, 14.11, 10.48], [8.25, 5.07, 5.25], [4.47, 1.69, 5.17], [10.48, 3.53, 7.94], [14.55, 11.67, 7.72], [8.68, 5.39, 13.2], [14.06, 5.15, 7.77], [2.45, 10.22, 2.24], [7.04, 0.26, 10.51], [3.14, 14.1, 12.83], [2.59, 6.07, 12.3], [11.18, 5.73, 10.88], [4.64, 5.95, 6.45], [13.23, 8.83, 10.0], [10.82, 14.16, 11.24], [2.56, 9.48, 6.38], [8.73, 1.35, 13.49], [11.75, 5.25, 0.9], [6.89, 9.02, 7.08], [2.75, 7.02, 3.55], [10.76, 8.88, 0.48], [4.72, 10.26, 1.61], [9.31, 12.27, 8.69], [7.61, 6.09, 8.86], [6.0, 13.53, 0.48], [0.84, 5.06, 0.77], [0.01, 1.87, 13.66], [13.87, 7.93, 13.4], [12.46, 2.45, 5.06], [5.5, 3.98, 11.36], [5.81, 9.84, 5.16], [12.68, 2.65, 10.59], [13.85, 8.04, 2.75], [0.05, 4.51, 4.44], [3.6, 2.2, 0.77], [5.44, 4.69, 2.65], [13.76, 13.83, 4.67], [6.27, 12.89, 7.04], [11.98, 10.91, 3.57], [10.23, 12.73, 0.32], [2.05, 10.89, 10.61], [2.01, 2.71, 10.24], [12.21, 0.12, 8.1], [9.27, 8.07, 4.08], [8.19, 10.95, 2.22], [4.02, 8.01, 9.32], [6.04, 11.22, 10.66], [9.9, 13.38, 4.74], [8.78, 3.42, 1.78], [0.94, 0.83, 6.79], [3.8, 14.15, 8.52], [11.02, 1.37, 2.11], [10.18, 10.32, 12.01], [6.08, 7.83, 12.56], [13.33, 11.84, 12.71], [10.62, 7.38, 7.45]]}}, "density": {"method": "The volume that VASP's r²SCAN+rVV10 gave after the learned potential's quench.", "known_error": "It was about 4% under the measured density in 32 chalcogenide glasses and films.", "g_per_cm3": 4.53}, "thermal_conductivity": {"method": "Calculated by the harmonic theory of Allen and Feldman, in r²SCAN+rVV10 without spin, by our plane-wave PAW DFT code. That relaxed the cell's atoms again at its volume, to 0.003 eV/Å, and found its force constants by perturbation theory, at 300 eV and Γ. They were interpolated to 4×4×4 wavevectors. The long-ranged forces of the Born charges are left out in this cell, where the filled and empty levels at that k-point, which may be a defect's, lie within 0.5 eV, and the levels there are smeared by 0.05 eV. A mode's diffusivity sums its couplings to the others by the heat flux, and we gave that sum's delta function a Gaussian's standard deviation of 0.37 meV, which is four spacings of the lower half of the modes. The modes have Bose–Einstein statistics, and the structure is frozen at every temperature. Anharmonicity, the long free paths of sound waves, any electrons' heat and a film's interfaces are left out.", "known_error": "It usually reads low, and it failed its check on changes. For about 35 chalcogenide glasses and films at room temperature, it gave a median of about 0.75 of the measured value, and 0.6 to 1.15 for eight in ten. Most bulk selenides read about 0.7, as did Ge₂Sb₂Te₅, the best-measured film, while one laboratory's films and two Te-rich glasses mostly read high. It followed the changes among bulk Ge–Ga–Se glasses, but among like tellurides it did worse than assuming none. Other temperatures are unchecked, and many such glasses soften or crystallise below 600 K.", "cautions": ["Some of these results are doubtful; see the notes after them."], "at_300_k_w_per_m_k": 0.139, "along_x_y_and_z_at_300_k_w_per_m_k": [0.152, 0.123, 0.141], "by_temperature_w_per_m_k": {"100 K": 0.128, "150 K": 0.134, "200 K": 0.137, "250 K": 0.138, "300 K": 0.139, "400 K": 0.139, "500 K": 0.14, "600 K": 0.14}, "notes_on_the_results": {"cautions": ["In this cell, some interpolated modes away from Γ are imaginary, and are left out."]}}, "run_times": ["r²SCAN+rVV10 relaxation, perturbation theory and Allen–Feldman sums in our DFT code (100 atoms): 1,026 s on 16 vCPUs (AMD EPYC)."]}